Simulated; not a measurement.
{"material": "amorphous SiO₂/largely crystalline HfO₂ with an oxide layer of 75% Dy and 25% La", "family": "dipole layers between amorphous silica and largely crystalline hafnia", "design": {"dopant": "La", "codopant": "Dy", "share": 75}, "added_cations_1e14_per_cm2": {"Dy": 5.44, "La": 1.81}, "method": "Learned potentials made this structure. NEP89 quenched the two films, and PET-MAD relaxed them, and then, with every mass set to 25 u, melted the middle of the stack at 5000 K, held it at 3200 K for 4.5 ps, cooled it to 1400 K in 9 ps and then to 100 K, and relaxed it. r²SCAN in our DFT code at 500 eV (PAW, Γ point, dipole correction) then relaxed it for up to 12 steps, towards 0.12 eV/Å. Atoms tagged 0 stayed where the potentials put them, and those tagged 2 moved as one body. The undoped stacks' and crystalline oxides' values were calculated beforehand in our DFT code, with the same PAW files. A threshold shift is the vacuum step of a blank, which is the same stack with a layer of HfO₂, less this stack's. The learned potential is poor for open 4f shells, so it melted Y in place of Dy, and only the DFT relaxation tells the two apart. There Dy is trivalent, with its 4f electrons held in the core, so their levels are left out of the gap.", "check_against_measurements": "This method missed its check: for six elements, differences between mean shifts were 0.32 V off, where 0.25 was allowed and predicting no change gives 0.44. That supports a large change's direction, and not its size. The other quantities are unchecked. Measured with Dy alone, in other stacks: about −0.25 V from a 1 nm cap, of which an unknown share reached the interface (Van Elshocht et al., Journal of Vacuum Science and Technology B 27, 209, 2009).", "limits": "There is no silicon channel, gate metal or fixed charge, and the layer was put at the interface by hand. The potentials have no explicit long-range electrostatics. PET-MAD's energies favour large dipoles more than r²SCAN's do, so it probably exaggerates differences between layers. The slab's free faces can set its gap. The melt's height is fixed by an assumed volume for each oxide, which the added thickness mostly repeats.", "note": "This is one small glass. Its step scatters from glass to glass by 0.6 to 1.2 V, depending on the layer, so only the mean of many is a prediction. A state's shares are as our DFT code divides it among the atoms, and another division would give other shares.", "caution": "Some of these results are doubtful; see the notes after them.", "zero_of_the_shifts": "The blank only adds HfO₂ to HfO₂, which should shift nothing, yet its vacuum step lies 0.26 ± 0.05 V from that of the stack with no layer, for an unknown cause. So the zero of these shifts is unsure by about that much, and those from the blank were mostly more negative than the measured ones.", "threshold_shift_of_all_cells_V": {"mean": -0.403, "standard_error": 0.076, "cells": 128, "mean_from_the_stack_with_no_layer": -0.138}, "r2SCAN": {"vacuum_step_hafnia_less_silica_eV": -0.644, "slab_gap_eV": 3.754, "highest_filled_state_shares": {"O": 0.95, "Si": 0.0, "Hf": 0.04, "Dy": 0.02, "La": 0.0}, "lowest_empty_state_shares": {"O": 0.46, "Si": 0.0, "Hf": 0.53, "Dy": 0.01, "La": 0.0}, "threshold_shift_V": -0.982, "largest_force_left_eV_per_angstrom": 0.105, "dopants": {"Dy": {"effective_coordination_number": 5.08, "oxygen_bond_angstrom": 2.257, "share_of_its_oxygens_on_Si": 0.33, "share_of_its_oxygens_on_Hf": 0.74}, "La": {"effective_coordination_number": 5.05, "oxygen_bond_angstrom": 2.436, "share_of_its_oxygens_on_Si": 0.92, "share_of_its_oxygens_on_Hf": 0.25}}, "Si_O_Si_bridges": 39, "oxygens_on_one_Si": 18, "O_O_bonds": 0}, "structure_from_the_learned_potentials": {"cell_angstrom": [10.5, 10.5, 29.0], "elements": "O Si O O O O O O O O O O O Si Si Si O O Si Si O O O O Si Si O Si Si O Si O Si O O O O Si O Si Si O O O Si O O O O O Si O O O O O O O Si O Si O Si O O Si Si Si Si O O O O Hf O O O Hf O O O Hf O O Hf O O Hf Hf O O Hf O O O O Hf O O O O Hf Hf O Hf O Hf Hf O Hf O O O Hf O O Hf O O Hf O O O Hf Hf O Hf O O O O Hf Hf O O Hf O O O O O Hf O O Dy O Dy O La O Dy O O O Dy O O La Dy O O Dy O O", "tags": "10011000111011110011001000001110011011000111110101101001111000011100110012112122211122112221111112212122222121121222112122112111221221122111222111111111111111111111", "positions_angstrom": [[7.325, 7.748, 14.241], [8.002, 7.991, 5.929], [7.133, 3.147, 7.3], [7.9, 6.628, 9.417], [1.116, 6.104, 10.466], [8.863, 3.274, 5.392], [6.727, 7.056, 5.542], [1.797, 2.548, 8.379], [0.326, 10.308, 11.963], [5.237, 6.762, 12.621], [3.577, 5.906, 10.794], [3.029, 1.208, 6.465], [9.499, 3.299, 14.246], [6.673, 9.028, 15.099], [8.809, 3.888, 12.897], [0.983, 9.256, 15.921], [7.755, 9.486, 5.267], [6.931, 1.698, 5.043], [4.908, 5.506, 11.586], [3.153, 8.174, 17.646], [6.109, 5.636, 7.675], [7.339, 0.576, 7.403], [0.219, 3.814, 9.935], [2.779, 5.827, 8.28], [5.842, 5.8, 6.088], [6.678, 1.872, 8.17], [9.803, 2.257, 7.848], [6.895, 0.259, 5.845], [4.275, 8.831, 9.378], [9.561, 8.08, 12.359], [0.13, 7.623, 13.566], [10.271, 7.116, 8.06], [10.006, 3.238, 6.529], [4.897, 1.273, 17.096], [4.666, 4.238, 12.517], [5.298, 10.439, 5.847], [6.004, 5.325, 10.389], [8.515, 1.458, 10.723], [10.113, 4.796, 6.975], [2.876, 5.554, 6.681], [8.895, 7.682, 8.718], [7.296, 1.838, 9.692], [8.555, 2.491, 11.988], [4.746, 9.587, 10.723], [9.702, 9.372, 11.336], [1.749, 3.958, 12.145], [8.03, 8.326, 7.513], [0.262, 9.036, 14.458], [1.516, 6.285, 6.096], [5.165, 9.034, 14.369], [0.67, 4.708, 11.214], [4.183, 9.732, 8.012], [8.296, 10.419, 11.375], [0.881, 2.665, 5.88], [4.234, 6.1, 5.957], [9.446, 8.741, 9.844], [2.466, 8.484, 16.116], [2.83, 8.083, 9.563], [2.52, 6.495, 9.746], [3.01, 3.944, 6.487], [10.464, 6.344, 6.636], [6.355, 4.455, 5.273], [4.367, 0.51, 7.05], [9.786, 4.898, 12.068], [10.012, 1.391, 10.068], [6.327, 6.298, 9.132], [2.219, 2.569, 6.799], [7.271, 3.165, 5.687], [0.297, 2.466, 9.102], [5.455, 7.668, 9.215], [9.401, 7.14, 5.63], [5.075, 1.674, 7.953], [5.685, 6.262, 18.166], [9.092, 10.145, 23.529], [8.382, 6.93, 18.378], [0.265, 7.39, 20.338], [5.592, 8.682, 22.136], [9.364, 5.838, 19.819], [2.092, 0.904, 21.949], [2.093, 3.43, 22.137], [7.343, 0.938, 23.905], [6.692, 5.8, 14.702], [0.168, 5.91, 17.253], [2.656, 3.721, 17.395], [7.341, 7.563, 22.426], [3.841, 6.189, 23.897], [7.234, 0.009, 14.713], [5.217, 5.483, 20.017], [2.093, 10.147, 23.53], [3.843, 8.997, 23.957], [9.09, 0.899, 21.946], [8.082, 10.243, 20.332], [3.012, 6.54, 17.77], [9.063, 4.16, 18.714], [2.163, 8.637, 18.84], [10.029, 6.56, 14.64], [7.223, 4.542, 17.875], [3.843, 0.939, 23.901], [2.093, 8.68, 22.138], [4.989, 6.502, 15.566], [5.593, 6.156, 21.944], [4.204, 5.046, 16.886], [3.842, 2.314, 22.43], [9.092, 3.425, 22.141], [5.592, 4.898, 23.526], [7.339, 3.749, 23.956], [3.841, 7.565, 22.427], [9.331, 2.188, 18.601], [7.341, 8.997, 23.952], [3.116, 3.627, 13.667], [7.388, 8.222, 20.347], [0.344, 3.746, 23.956], [3.32, 4.818, 19.885], [5.593, 10.148, 23.529], [9.094, 8.676, 22.138], [0.34, 6.187, 23.906], [9.366, 7.118, 16.592], [1.593, 2.647, 14.641], [9.096, 6.148, 21.945], [2.147, 3.183, 19.423], [2.087, 6.153, 21.947], [3.843, 3.748, 23.955], [0.795, 4.917, 19.754], [2.082, 6.51, 19.765], [0.342, 7.56, 22.431], [7.252, 5.172, 19.978], [6.481, 8.223, 18.421], [0.409, 2.224, 20.201], [0.343, 8.996, 23.957], [7.342, 6.19, 23.897], [7.54, 1.793, 20.262], [2.092, 4.897, 23.529], [7.341, 2.312, 22.431], [3.758, 2.292, 20.351], [3.991, 7.204, 20.352], [0.343, 2.311, 22.43], [5.592, 3.431, 22.135], [5.348, 3.888, 18.541], [7.52, 2.487, 17.529], [2.933, 5.082, 15.028], [5.595, 0.905, 21.948], [9.092, 4.896, 23.529], [0.34, 0.936, 23.901], [10.484, 2.502, 17.091], [3.546, 7.357, 14.229], [7.201, 8.578, 16.588], [5.538, 1.663, 19.135], [1.303, 0.299, 15.769], [0.028, 1.11, 13.898], [8.0, 5.544, 16.169], [6.196, 1.917, 15.624], [6.662, 10.199, 18.944], [2.246, 1.254, 18.522], [7.431, 4.628, 13.269], [1.317, 10.46, 19.827], [10.426, 8.789, 17.0], [4.625, 8.742, 17.762], [6.289, 8.907, 12.179], [2.842, 1.68, 16.426], [4.239, 2.275, 14.623], [5.9, 4.19, 15.985], [0.474, 4.242, 15.862], [9.615, 0.091, 19.199], [1.644, 7.274, 13.184]]}, "structure_after_r2SCAN": {"cell_angstrom": [10.5, 10.5, 29.0], "elements": "O Si O O O O O O O O O O O Si Si Si O O Si Si O O O O Si Si O Si Si O Si O Si O O O O Si O Si Si O O O Si O O O O O Si O O O O O O O Si O Si O Si O O Si Si Si Si O O O O Hf O O O Hf O O O Hf O O Hf O O Hf Hf O O Hf O O O O Hf O O O O Hf Hf O Hf O Hf Hf O Hf O O O Hf O O Hf O O Hf O O O Hf Hf O Hf O O O O Hf Hf O O Hf O O O O O Hf O O Dy O Dy O La O Dy O O O Dy O O La Dy O O Dy O O", "tags": "10011000111011110011001000001110011011000111110101101001111000011100110012112122211122112221111112212122222121121222112122112111221221122111222111111111111111111111", "positions_angstrom": [[7.112, 7.724, 14.186], [8.002, 7.991, 5.929], [7.133, 3.147, 7.3], [7.876, 6.648, 9.433], [1.023, 6.197, 10.345], [8.863, 3.274, 5.392], [6.727, 7.056, 5.542], [1.797, 2.548, 8.379], [0.259, 10.25, 11.942], [5.213, 6.877, 12.488], [3.464, 5.963, 10.815], [3.029, 1.208, 6.465], [9.273, 3.436, 14.149], [6.432, 9.058, 14.914], [8.691, 4.01, 12.763], [0.524, 9.223, 15.746], [7.755, 9.486, 5.267], [6.931, 1.698, 5.043], [4.832, 5.582, 11.545], [2.736, 8.168, 17.308], [6.109, 5.636, 7.675], [7.339, 0.576, 7.403], [0.07, 3.945, 9.731], [2.779, 5.827, 8.28], [5.842, 5.8, 6.088], [6.678, 1.872, 8.17], [9.803, 2.257, 7.848], [6.895, 0.259, 5.845], [4.259, 8.849, 9.372], [9.262, 8.074, 12.189], [-0.172, 7.58, 13.397], [10.271, 7.116, 8.06], [10.006, 3.238, 6.529], [4.508, 1.247, 16.773], [4.596, 4.458, 12.668], [5.298, 10.439, 5.847], [5.886, 5.308, 10.33], [8.534, 1.522, 10.667], [10.113, 4.796, 6.975], [2.876, 5.554, 6.681], [8.895, 7.682, 8.718], [7.302, 1.89, 9.667], [8.522, 2.549, 11.918], [4.718, 9.638, 10.688], [9.633, 9.389, 11.259], [1.691, 3.957, 11.811], [8.03, 8.326, 7.513], [-0.231, 8.962, 14.32], [1.516, 6.285, 6.096], [4.935, 9.091, 14.202], [0.562, 4.784, 11.027], [4.183, 9.732, 8.012], [8.28, 10.491, 11.279], [0.881, 2.665, 5.88], [4.234, 6.1, 5.957], [9.434, 8.82, 9.745], [2.048, 8.513, 15.792], [2.804, 8.123, 9.528], [2.466, 6.548, 9.706], [3.01, 3.944, 6.487], [10.464, 6.344, 6.636], [6.355, 4.455, 5.273], [4.367, 0.51, 7.05], [9.732, 4.964, 11.942], [10.065, 1.466, 10.094], [6.304, 6.31, 9.127], [2.219, 2.569, 6.799], [7.271, 3.165, 5.687], [0.297, 2.518, 9.078], [5.436, 7.682, 9.216], [9.401, 7.14, 5.63], [5.075, 1.674, 7.953], [5.208, 6.228, 17.822], [8.635, 10.157, 23.141], [7.83, 6.879, 17.996], [-0.182, 7.406, 19.948], [5.135, 8.693, 21.748], [8.935, 5.856, 19.402], [1.635, 0.916, 21.561], [1.636, 3.442, 21.75], [6.885, 0.95, 23.517], [6.196, 5.712, 14.332], [-0.414, 5.932, 17.087], [2.233, 3.69, 17.05], [6.884, 7.575, 22.038], [3.383, 6.201, 23.509], [7.033, -0.017, 14.35], [4.775, 5.426, 19.673], [1.635, 10.158, 23.142], [3.386, 9.009, 23.569], [8.633, 0.911, 21.558], [7.637, 10.259, 19.97], [2.532, 6.538, 17.381], [8.594, 4.121, 18.414], [1.769, 8.654, 18.502], [9.792, 6.447, 14.429], [6.804, 4.544, 17.522], [3.385, 0.951, 23.513], [1.635, 8.691, 21.75], [4.547, 6.496, 15.255], [5.136, 6.167, 21.556], [3.791, 5.038, 16.594], [3.385, 2.326, 22.042], [8.635, 3.436, 21.753], [5.135, 4.91, 23.138], [6.882, 3.761, 23.568], [3.383, 7.577, 22.039], [8.911, 2.189, 18.212], [6.884, 9.009, 23.564], [2.834, 3.611, 13.457], [6.963, 8.207, 19.992], [-0.114, 3.758, 23.568], [2.869, 4.812, 19.432], [5.136, 10.16, 23.141], [8.636, 8.688, 21.75], [-0.118, 6.199, 23.518], [8.85, 7.134, 16.234], [1.292, 2.606, 14.353], [8.638, 6.16, 21.557], [1.674, 3.168, 19.063], [1.629, 6.165, 21.559], [3.386, 3.76, 23.567], [0.355, 4.896, 19.408], [1.629, 6.499, 19.384], [-0.116, 7.571, 22.043], [6.803, 5.182, 19.617], [6.029, 8.192, 18.134], [-0.043, 2.193, 19.841], [-0.114, 9.008, 23.569], [6.884, 6.202, 23.509], [7.083, 1.8, 19.878], [1.634, 4.909, 23.141], [6.884, 2.323, 22.043], [3.311, 2.331, 19.99], [3.556, 7.181, 19.958], [-0.115, 2.323, 22.042], [5.135, 3.443, 21.747], [4.949, 3.842, 18.177], [7.155, 2.479, 17.094], [2.499, 5.032, 14.795], [5.138, 0.917, 21.56], [8.635, 4.908, 23.141], [-0.117, 0.948, 23.513], [10.201, 2.578, 16.845], [3.287, 7.559, 13.944], [6.909, 8.75, 16.426], [5.065, 1.638, 18.835], [0.814, 0.278, 15.63], [-0.384, 1.152, 13.806], [7.511, 5.546, 15.818], [5.813, 1.875, 15.313], [6.142, 10.171, 18.68], [1.859, 1.212, 18.218], [7.287, 4.738, 12.941], [0.841, 10.44, 19.484], [9.997, 8.714, 16.83], [4.215, 8.706, 17.356], [6.336, 9.005, 12.077], [2.453, 1.633, 16.131], [3.892, 2.162, 14.283], [5.445, 4.154, 15.604], [0.27, 4.37, 15.652], [9.146, 0.101, 18.816], [1.348, 7.352, 12.98]]}, "notes_on_the_results": {"known_limit": "Where our DFT code holds a lanthanide's 4f shell in the core, it uses pslibrary's PAW files with an added f projector. That projector was set by agreement with VASP, so a repeat in VASP isn't wholly independent. "}, "run_times": ["melt and quench of 2 cells with the learned potential PET-MAD, 64 runs (164 atoms): 2,496 to 7,906 s each on 4 vCPUs (AMD EPYC, Intel Xeon).", "r²SCAN relaxation in our DFT code, 128 runs (164 atoms): 144 to 1,318 s each on 16 vCPUs (AMD EPYC, Intel Xeon).", "HSE06 single point in our DFT code, 4 runs (164 atoms): 440 to 667 s each on 16 vCPUs (AMD EPYC)."]}